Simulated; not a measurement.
{"formula": "BiInSe3", "space_group": "Cmc2_1", "property": "point defect", "of": {"defect": "Se vacancy", "site": ["Se", "4a", 0, 0.0824, 0.3436]}, "method": {"name": "DD-RSH-CAM supercell at one k-point, with the atoms held where r²SCAN+rVV10 left them after a search in PBEsol, and corrected for its size", "program": "VASP 6.6.1, with our DFT code for the band gap and the permittivities, and pydefect 0.10.1 for the correction", "known_error": "Seven anion vacancies' levels were 0.2 eV from measured ones on average."}, "notes": ["VASP then ran DD-RSH-CAM on four of the defect's structures and on the perfect cell, with the atoms held. Those are the states that were stable in r²SCAN or might become so, and the hybrid hasn't tested any other charge. The valence-band top is the perfect cell's highest level, moved by r²SCAN's step from its k-point to the true top, and the gap of 1.5 eV is DD-RSH-CAM's by our DFT code. These values leave out spin–orbit coupling, which narrows the ground state's gap by 0.30 eV. DD-RSH-CAM's share of exact exchange falls from 100% at short range to 10% at long range, which is the inverse of the crystal's electronic permittivity, and is half way between at 0.4 Å.", "The remaining notes are on the crystal's structure and ground state.", "Without spin–orbit coupling, the gap in r²SCAN+rVV10 of a compound of Pb, Bi or Po can be far wider than the real one, as it is in PbTe and Bi₂Te₃.", "With spin–orbit coupling a gap in r²SCAN+rVV10 is usually too narrow, so it needn't be nearer the real one than the gap without."], "caution": "Some of these results are doubtful; see the notes after them.", "values": {"host_band_gap_eV": 1.55, "stable_charges": [2, 0], "further_charges_may_be_stable": true, "transition_levels": [{"charges": "+2/0", "above_valence_band_eV": 1.2, "below_conduction_band_eV": 0.35}]}, "structure": {"cell": {"a": 3.973, "b": 20.005, "c": 7.055}, "sites": [["Bi", "4a", 0, 0.1527, 0], ["In", "4a", 0, 0.3497, 0.0138], ["Se", "4a", 0, 0.0824, 0.3436], ["Se", "4a", 0, 0.2397, 0.6437], ["Se", "4a", 0, 0.4256, 0.3335]], "relaxed_in": "r²SCAN+rVV10", "starting_structure": "a calculated one from the Alexandria database"}, "ground_state": {"method": "r²SCAN+rVV10", "program": "our DFT code", "energy_above_hull_meV_per_atom": 24, "magnetic_order": "none"}, "notes_on_the_results": {"notes": ["Charges from +2 to 0 were calculated, in a supercell of 50 atoms whose images lie 10.6 Å apart. There, at one mean-value k-point, away from Γ, VASP relaxed nine defect structures with PBEsol, and then, with r²SCAN+rVV10, the best at each charge that the defect held. A relaxation stops, often at its first step in the second functional, once it is predicted to gain under 4 meV more in the first or 8 meV in the second, and that gain is counted. One that runs out of steps may have up to 50 meV left. The size correction (after Kumagai and Oba) uses a static permittivity taken as 11 to 32 by axis. In our DFT code's perturbation theory with r²SCAN a polar vibration is too near zero in frequency to fix the permittivity, and that vibration is taken as real and very soft. Of three sites it is on the one that is lowest at a charge of +2, by 0.07 and 0.31 eV in PBEsol. Its other charges were started only there, and on another site its levels may differ.", "As the Fermi level rises through the gap, the defect's charge goes from +2 to 0. (+2/0) lies 1.20 eV above the valence-band top and 0.35 eV below the conduction-band bottom. It takes more than one electron at once (negative U), and there the charge +1 lies 0.26 eV higher. No negative state was found to be stable in the gap.", "Counting from the valence-band top, the study from r²SCAN+rVV10's energies, in HSE06's gap of 1.5 eV, has (+2/0) at 0.96 eV. That puts (+2/0) 0.52 eV below HSE06's conduction-band bottom.", "At a charge of +2, its 2 nearest In (at first 2.69 Å away) move about 0.25 Å outwards, and its nearest Bi (at first 2.80 Å away) moves about 0.25 Å outwards. At a charge of 0, its 2 nearest In (at first 2.69 Å away) move by up to 0.3 Å outwards and 0.9 Å inwards, and its nearest Bi (at first 2.80 Å away) moves by under 0.05 Å on average.", "No run was made at a negative charge, since the search stops where PBEsol shows no level of the defect's own for more electrons, so such a state isn't ruled out.", "The remaining notes are on the crystal's structure and ground state.", "Another structure of this formula, one built by analogy in space group P2_1/m, lies 22 meV per atom below the crystal."]}, "run_times": {"this_property": ["Our DFT code, r²SCAN DFPT permittivity and Born charges with their ground state (10 atoms, 60 k-points, 270-point k-mesh for the density and further k-points of its own for the field's response): 86 s on 16 vCPUs (AMD EPYC).", "Our DFT code, RPA@r²SCAN dielectric matrix at one q-point with its ground state (10 atoms, 4 k-points, 1,169 empty bands, 150 eV screening cutoff): 31 s on 16 vCPUs (AMD EPYC).", "Our DFT code, DD-RSH-CAM single point (10 atoms, 80 k-points): 2.6 min on 16 vCPUs (AMD EPYC).", "Our DFT code, DD-RSH-CAM's screened stand-in single point with band energies (10 atoms, 80 k-points, bands at 5 k-points): 4.6 min on 16 vCPUs (AMD EPYC).", "Our DFT code, r²SCAN single point, 2 runs (10 atoms): 12 s (36 k-points) and 31 s (144 k-points) on 4 vCPUs (AMD EPYC).", "Our DFT code, r²SCAN single point with band energies, 2 runs (10 atoms, 36 k-points): 19 s (bands at 15 k-points) and 38 s (bands at 66 k-points) on 4 vCPUs (AMD EPYC).", "Our DFT code, HSE06 single point with band energies (10 atoms, 80 k-points, bands at 5 k-points): 4.4 min on 16 vCPUs (AMD EPYC).", "Our DFT code, r²SCAN single point with band energies (10 atoms, 80 k-points, bands at 4 k-points): 18 s on 4 vCPUs (Intel Xeon).", "Our DFT code, r²SCAN DFPT Γ-point phonons, permittivity and Born charges with their ground state (10 atoms, 60 k-points, 270-point k-mesh for the density and further k-points of its own for the field's response): 83 s on 16 vCPUs (AMD EPYC).", "pydefect, finite-size charge corrections, 14 runs: 2 to 4 s each on 4 vCPUs, summing to 35 s.", "Its runs, timed or not, include those on the perfect crystal, and the semilocal search for the defect's structures."]}}